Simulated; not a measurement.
{"formula": "C20H22Cl2CuN2O2", "space_group": "P-1", "property": "Bader charges", "method": {"name": "r²SCAN+rVV10, with Bader's analysis of the density", "program": "our DFT code", "known_error": "In our tests on over 100 crystals, our DFT code's and VASP's mean charges of an element differed by 0.01 e in the median, and by about 0.3 e at most, in perchlorates, where our DFT code's match a calculation with all the electrons."}, "notes": ["Sites are numbered by element in the order of the structure's list, and are given only where an element's atoms differ by 0.05 e or more.", "A Bader charge is not an oxidation state: in a salt it's usually smaller, and in an alloy it also counts how the atoms share the space.", "Our own script averages the atoms' charges, and gives any maximum of the density on a bond between two like atoms of a non-metal or metalloid to those atoms.", "The remaining notes are on the crystal's structure and ground state.", "r²SCAN binds monovalent Cu in oxides too weakly against divalent Cu and the metal, by about 0.1 eV for each Cu atom in our test against measurement. So it makes Cu₂O unstable against CuO and Cu, though the real one is stable.", "Without a U, the gap in r²SCAN+rVV10 of a compound with moments on an open d shell can be several times too narrow.", "r²SCAN+rVV10 can choose the wrong magnetic order, or give one to a crystal that really has none."], "caution": "The crystal's structure or ground state is in some doubt; see the notes after the results.", "structure": {"cell": {"a": 7.01, "b": 8.431, "c": 8.95, "alpha": 63.59, "beta": 81.7, "gamma": 73.41}, "sites": [["N", "2i", 0.2285, 0.8391, 0.1546], ["H", "2i", 0.0091, 0.5355, 0.6146], ["H", "2i", 0.1049, 0.5316, 0.8702], ["H", "2i", 0.2459, 0.6201, 0.1045], ["H", "2i", 0.3359, 0.9103, 0.5336], ["H", "2i", 0.3595, 0.4883, 0.4023], ["H", "2i", 0.377, 0.7665, 0.3658], ["H", "2i", 0.4046, 0.2037, 0.982], ["H", "2i", 0.4181, 0.8309, 0.8769], ["H", "2i", 0.4117, 0.3852, 0.0282], ["H", "2i", 0.4161, 0.4422, 0.6781], ["H", "2i", 0.4795, 0.5995, 0.729], ["Cu", "1a", 0, 0, 0], ["C", "2i", 0.0111, 0.6547, 0.7807], ["C", "2i", 0.0436, 0.3433, 0.3622], ["C", "2i", 0.0541, 0.1897, 0.1846], ["C", "2i", 0.168, 0.1855, 0.4754], ["C", "2i", 0.1822, 0.0312, 0.3016], ["C", "2i", 0.2382, 0.032, 0.4457], ["C", "2i", 0.2667, 0.8699, 0.2745], ["C", "2i", 0.3505, 0.6727, 0.1377], ["C", "2i", 0.4593, 0.5227, 0.2933], ["C", "2i", 0.4963, 0.7326, 0.9917], ["O", "2i", 0.0005, 0.8014, 0.9518], ["Cl", "2i", 0.2314, 0.183, 0.6583]], "relaxed_in": "r²SCAN+rVV10", "starting_structure": "a measured one from the Crystallography Open Database"}, "values": {"mean_charges_e": {"N": -1.25, "H": 0.04, "Cu": 1.14, "C": 0.17, "O": -1.21, "Cl": -0.29}, "charges_of_unlike_sites_e": {"H1": 0.07, "H2": 0.07, "H3": 0.08, "H4": 0.07, "H5": 0.01, "H6": 0.07, "H7": 0.02, "H8": 0.03, "H9": 0.01, "H10": 0.01, "H11": 0.02, "C1": -0.04, "C2": -0.01, "C3": 0.76, "C4": 0.03, "C5": 0.0, "C6": 0.01, "C7": 0.68, "C8": 0.35, "C9": -0.03, "C10": -0.02}, "mean_basin_volumes_Å3": {"N": 12.8, "H": 6.4, "Cu": 11.7, "C": 9.5, "O": 15.0, "Cl": 28.0}}, "ground_state": {"method": "r²SCAN+rVV10", "program": "our DFT code", "energy_above_hull_meV_per_atom": 227, "magnetic_order": "ferromagnetic", "kind_of_order_is_decided_in_this_method": false}, "notes_on_the_results": {"notes": ["The remaining notes are on the crystal's structure and ground state.", "Its volume ends 7% smaller than in the measured structure from which it began. The calculation leaves out thermal and zero-point expansion.", "The magnetic order is undecided, since the lowest states are too close to rank with confidence. The spins lie 7.0 Å or more apart and hardly couple, so they would be paramagnetic at all but the lowest temperatures.", "The gap depends on the order: in r²SCAN+rVV10 and on the same k-points, another state, with opposed spins and no net moment, has a gap that is 0.07 eV wider."]}, "run_times": {"this_property": ["Our DFT code, r²SCAN+rVV10 single point with Bader charges (49 atoms, 96 k-points, spin-polarised): 2.2 min on 16 vCPUs (Intel Xeon)."]}}